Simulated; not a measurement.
{"formula": "Sr3PbTe4", "space_group": "P4/mmm", "property": "effective masses", "method": {"name": "r²SCAN+rVV10 without spin–orbit coupling or phonons, as the bare bands' conductivity masses, averaged over each edge's carriers at 300 K", "program": "The DFT code and BoltzTraP2 26.3.1", "known_error": "Without spin–orbit coupling, masses in compounds of Tl, Pb, Bi, Po or At can be far off, and in our tests on two lead chalcogenides were about four times the measured ones or more."}, "notes": ["A carrier's mass is the harmonic mean over directions.", "The distance to the next band is the least at one k-point, among the states within 0.1 eV of the edge.", "Spin–orbit coupling on its heavy atoms can change the masses markedly.", "Values are capped at 50 mₑ. A heavier mass is only rough, and the interpolation's noise can make it far too light.", "The remaining notes are on the crystal's structure and ground state.", "Without spin–orbit coupling, the gap in r²SCAN+rVV10 of a compound of Pb, Bi or Po can be far wider than the real one, as it is in PbTe and Bi₂Te₃.", "With spin–orbit coupling a gap in r²SCAN+rVV10 is usually too narrow, so it needn't be nearer the real one than the gap without."], "values": {"electron_mass_mₑ": 0.21, "electron_masses_by_direction_mₑ": {"in the ab plane": 0.15, "along c": 4.3}, "electron_density_of_states_mass_mₑ": 0.58, "effective_density_of_conduction_states_at_300_K_per_cm3": 1.1e+19, "conduction_bottom_at": "X", "distance_to_the_next_conduction_band_eV": 0.3, "hole_mass_mₑ": 0.27, "hole_masses_by_direction_mₑ": {"in the ab plane": 0.18, "along c": "over 50"}, "hole_density_of_states_mass_mₑ": 1.1, "effective_density_of_valence_states_at_300_K_per_cm3": 2.9e+19, "valence_top_at": "X", "distance_to_the_next_valence_band_eV": 0.46}, "structure": {"cell": {"a": 4.681, "c": 13.278}, "sites": [["Sr", "1a", 0, 0, 0], ["Sr", "2h", 0.5, 0.5, 0.2517], ["Pb", "1b", 0, 0, 0.5], ["Te", "1c", 0.5, 0.5, 0], ["Te", "1d", 0.5, 0.5, 0.5], ["Te", "2g", 0, 0, 0.2523]], "relaxed_in": "r²SCAN+rVV10", "starting_structure": "a calculated one, made by putting other elements into a structure from the Materials Project or the Crystallography Open Database and relaxing it with the learned potential PET-OMat"}, "ground_state": {"method": "r²SCAN+rVV10", "program": "dft", "energy_above_hull_meV_per_atom": 8, "magnetic_order": "none"}, "notes_on_the_results": {"notes": ["Holes, whose edge lies at X: 0.18 mₑ in the ab plane and 300 along c, with a harmonic mean of 0.27. Their density-of-states mass, with all bands and valleys, is 1.10 mₑ. At the edge's own wavevector, the next band lies 0.54 eV lower. Among the states within 0.1 eV of the edge, that vertical distance falls to about 0.46 eV."]}, "run_times": {"this_property": ["r²SCAN+rVV10 single point with band energies, 2 runs (8 atoms, 32 k-points): 12 s (bands at 1 k-point) and 34 s (bands at 30 k-points) on 4 vCPUs (Intel Xeon).", "r²SCAN+rVV10 single point with band energies, 5 runs (8 atoms, 32 k-points): from 11 s (bands at 150 k-points) to 22 s (bands at 320 k-points) on 16 vCPUs (Intel Xeon), summing to 76 s.", "BoltzTraP2, band interpolation and Boltzmann transport (8 atoms, 7 bands, 653 irreducible k-points): 15 s on 4 vCPUs (AMD EPYC).", "Together these used 24 vCPU-minutes."]}}